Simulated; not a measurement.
{"material": "amorphous SiO₂/largely crystalline HfO₂ with an oxide layer of 75% Ge and 25% B", "family": "dipole layers between amorphous silica and largely crystalline hafnia", "design": {"dopant": "Ge", "codopant": "B", "share": 25}, "added_cations_1e14_per_cm2": {"B": 1.81, "Ge": 5.44}, "method": "Learned potentials made this structure. NEP89 quenched the two films, and PET-MAD relaxed them, and then, with every mass set to 25 u, melted the middle of the stack at 5000 K, held it at 3200 K for 4.5 ps, cooled it to 1400 K in 9 ps and then to 100 K, and relaxed it. r²SCAN at 500 eV (PAW, Γ point, dipole correction) then relaxed it for up to 12 steps, towards 0.12 eV/Å. Atoms tagged 0 stayed where the potentials put them, and those tagged 2 moved as one body. The undoped stacks' and crystalline oxides' values were calculated beforehand in the DFT code, with the same PAW files. A threshold shift is the vacuum step of a blank, which is the same stack with a layer of HfO₂, less this stack's.", "check_against_measurements": "This method missed its check: for six elements, differences between mean shifts were 0.32 V off, where 0.25 was allowed and predicting no change gives 0.44. That supports a large change's direction, and not its size. The other quantities are unchecked. No measured shift was compared for B. No measured shift was compared for Ge.", "limits": "There is no silicon channel, gate metal or fixed charge, and the layer was put at the interface by hand. The potentials have no explicit long-range electrostatics. PET-MAD's energies favour large dipoles more than r²SCAN's do, so it probably exaggerates differences between layers. The slab's free faces can set its gap. The melt's height is fixed by an assumed volume for each oxide, which the added thickness mostly repeats.", "note": "This is one small glass. Its step scatters from glass to glass by 0.6 to 1.2 V, depending on the layer, so only the mean of many is a prediction. A state's shares are as the DFT code divides it among the atoms, and another division would give other shares.", "zero_of_the_shifts": "The blank only adds HfO₂ to HfO₂, which should shift nothing, yet its vacuum step lies 0.26 ± 0.05 V from that of the stack with no layer, for an unknown cause. So the zero of these shifts is unsure by about that much, and those from the blank were mostly more negative than the measured ones. This layer's mean shift is negative from the blank and positive from the stack with no layer, so the calculation doesn't show which way it moves a threshold.", "threshold_shift_of_all_cells_V": {"mean": -0.161, "standard_error": 0.087, "cells": 124, "mean_from_the_stack_with_no_layer": 0.099}, "r2SCAN": {"vacuum_step_hafnia_less_silica_eV": -2.13, "slab_gap_eV": 3.941, "highest_filled_state_shares": {"O": 0.94, "Si": 0.0, "Hf": 0.05, "B": 0.0, "Ge": 0.01}, "lowest_empty_state_shares": {"O": 0.4, "Si": 0.0, "Hf": 0.58, "B": 0.0, "Ge": 0.01}, "threshold_shift_V": 1.123, "largest_force_left_eV_per_angstrom": 0.057, "dopants": {"B": {"effective_coordination_number": 2.96, "oxygen_bond_angstrom": 1.362, "share_of_its_oxygens_on_Si": 0.4, "share_of_its_oxygens_on_Hf": 0.2}, "Ge": {"effective_coordination_number": 4.23, "oxygen_bond_angstrom": 1.772, "share_of_its_oxygens_on_Si": 0.36, "share_of_its_oxygens_on_Hf": 0.5}}, "Si_O_Si_bridges": 42, "oxygens_on_one_Si": 12, "O_O_bonds": 0}, "structure_from_the_learned_potentials": {"cell_angstrom": [10.5, 10.5, 29.0], "elements": "O Si O Si O O O O O O Si O Si O O O O Si O Si O O O Si O O Si O O O O Si Si Si O O Si O Si O O O O O O O Si Si Si O Si O Si Si O Si O O O O Si O Si Si O O O O O O Si O O Hf O O Hf Hf Hf Hf O Hf O O Hf O Hf Hf Hf Hf O Hf O O O Hf O O Hf Hf O O O O O O O O O O O Hf Hf O O O O O Hf O Hf Hf O Hf Hf O O O Hf O O O O O O O Hf O O O O O O O O O O B O O O Ge O B O O Ge O O Ge Ge O Ge O O O Ge", "tags": "01110011101001001010010001100110000011100011000111010000011110111111101121121222211212222111122112211222212212121121222121121112222112111112121111111111111111111111111", "positions_angstrom": [[3.092, 1.121, 7.61], [6.956, 8.35, 11.089], [5.308, 5.768, 9.851], [4.147, 9.399, 11.68], [2.183, 6.984, 5.818], [3.866, 6.94, 7.859], [1.862, 2.271, 9.516], [7.942, 9.181, 12.084], [4.218, 2.66, 10.766], [9.058, 6.115, 8.528], [1.234, 9.15, 10.698], [5.565, 9.463, 7.451], [1.804, 0.98, 8.575], [10.37, 5.598, 10.506], [3.583, 2.873, 5.796], [0.832, 9.074, 6.457], [7.373, 4.284, 10.222], [8.568, 6.41, 7.017], [0.153, 8.075, 10.085], [7.041, 9.083, 8.013], [3.903, 4.361, 8.092], [9.537, 7.078, 12.78], [1.005, 6.893, 8.13], [4.42, 4.039, 6.578], [9.868, 6.897, 6.128], [4.117, 9.894, 13.208], [5.367, 1.502, 10.841], [9.535, 0.22, 5.449], [8.294, 2.97, 8.078], [2.249, 1.338, 11.979], [2.722, 8.706, 11.247], [8.001, 0.454, 5.982], [0.483, 0.132, 6.184], [3.167, 1.306, 6.004], [6.786, 10.088, 5.244], [8.024, 4.979, 6.394], [2.514, 5.345, 11.638], [6.188, 4.983, 12.426], [5.013, 4.98, 13.551], [7.524, 7.674, 7.259], [7.779, 2.079, 5.803], [0.487, 0.898, 7.63], [7.096, 8.987, 9.601], [7.85, 2.718, 13.112], [7.997, 10.326, 7.511], [5.934, 3.531, 6.785], [3.774, 6.914, 6.214], [7.831, 2.856, 9.641], [2.598, 2.508, 10.927], [1.648, 10.19, 9.536], [7.532, 3.424, 6.727], [3.742, 5.274, 12.633], [3.947, 5.738, 8.966], [5.308, 9.598, 5.854], [4.627, 8.132, 5.503], [0.841, 7.464, 6.606], [4.285, 0.281, 5.437], [9.099, 2.416, 10.567], [4.571, 0.104, 10.636], [5.397, 8.358, 11.542], [1.395, 1.488, 13.378], [4.343, 5.45, 5.75], [10.398, 6.665, 9.303], [6.506, 5.45, 10.895], [6.55, 1.83, 9.771], [1.406, 6.212, 12.422], [1.932, 3.851, 11.48], [2.806, 5.862, 10.116], [9.789, 4.484, 12.73], [1.712, 0.873, 5.372], [10.353, 5.858, 12.118], [7.396, 6.797, 11.002], [3.707, 3.163, 21.75], [9.046, 6.828, 19.651], [2.534, 1.343, 20.181], [8.908, 8.409, 23.704], [6.467, 8.28, 17.723], [10.204, 3.158, 23.332], [2.293, 8.411, 22.232], [4.956, 3.159, 23.334], [6.428, 10.159, 21.942], [6.371, 1.656, 18.062], [2.602, 4.97, 16.23], [8.957, 6.658, 21.746], [8.725, 10.171, 19.481], [8.907, 1.411, 23.704], [10.204, 6.658, 23.332], [10.206, 10.158, 23.333], [7.541, 1.408, 22.229], [3.822, 6.866, 16.05], [5.63, 3.135, 19.215], [3.729, 2.901, 19.671], [2.859, 3.204, 17.978], [8.956, 10.157, 21.747], [3.658, 8.411, 23.708], [4.012, 6.73, 19.598], [0.39, 8.015, 16.752], [3.658, 4.915, 23.708], [2.292, 4.912, 22.233], [1.696, 4.937, 18.061], [8.148, 4.881, 20.064], [0.849, 4.909, 23.754], [3.658, 1.412, 23.707], [8.908, 4.91, 23.705], [1.179, 6.66, 21.943], [4.616, 0.956, 18.783], [8.958, 3.159, 21.746], [6.101, 8.408, 23.752], [0.38, 6.411, 18.89], [6.43, 3.158, 21.944], [10.341, 1.716, 13.011], [4.956, 10.158, 23.333], [6.504, 4.922, 18.62], [7.768, 8.426, 20.091], [6.1, 1.408, 23.755], [7.801, 3.19, 18.006], [1.179, 3.159, 21.945], [1.179, 10.161, 21.944], [7.542, 4.908, 22.229], [4.911, 8.557, 19.323], [2.291, 1.41, 22.233], [2.93, 2.648, 15.947], [0.109, 3.86, 18.572], [7.541, 8.409, 22.229], [3.476, 10.05, 19.61], [5.07, 6.06, 14.721], [5.066, 8.406, 16.469], [3.707, 10.16, 21.749], [4.955, 6.658, 23.332], [6.428, 6.658, 21.942], [3.708, 6.662, 21.748], [1.205, 1.811, 16.646], [7.749, 1.431, 20.038], [0.85, 8.409, 23.756], [10.24, 1.206, 19.262], [10.166, 8.679, 19.384], [9.137, 3.06, 19.523], [2.72, 4.9, 19.909], [5.362, 2.661, 16.498], [0.85, 1.408, 23.756], [6.453, 1.712, 14.628], [6.1, 4.908, 23.754], [2.392, 8.272, 20.093], [2.613, 7.009, 17.945], [1.538, 0.093, 14.175], [7.111, 10.247, 18.176], [9.596, 9.39, 14.442], [5.622, 2.629, 15.154], [2.82, 8.313, 15.145], [4.889, 3.501, 14.335], [5.428, 5.439, 20.14], [9.514, 8.825, 12.804], [7.97, 8.377, 16.425], [6.797, 1.917, 13.291], [3.669, 0.784, 15.66], [1.85, 9.906, 18.227], [9.335, 2.88, 12.249], [5.081, 6.161, 17.77], [9.66, 10.379, 17.247], [0.652, 0.71, 17.796], [3.107, 9.952, 14.65], [6.02, 1.416, 12.314], [1.127, 8.074, 18.432], [1.999, 2.727, 14.226], [7.675, 6.568, 18.226], [0.31, 9.649, 11.948], [9.551, 8.946, 16.118]]}, "structure_after_r2SCAN": {"cell_angstrom": [10.5, 10.5, 29.0], "elements": "O Si O Si O O O O O O Si O Si O O O O Si O Si O O O Si O O Si O O O O Si Si Si O O Si O Si O O O O O O O Si Si Si O Si O Si Si O Si O O O O Si O Si Si O O O O O O Si O O Hf O O Hf Hf Hf Hf O Hf O O Hf O Hf Hf Hf Hf O Hf O O O Hf O O Hf Hf O O O O O O O O O O O Hf Hf O O O O O Hf O Hf Hf O Hf Hf O O O Hf O O O O O O O Hf O O O O O O O O O O B O O O Ge O B O O Ge O O Ge Ge O Ge O O O Ge", "tags": "01110011101001001010010001100110000011100011000111010000011110111111101121121222211212222111122112211222212212121121222121121112222112111112121111111111111111111111111", "positions_angstrom": [[3.092, 1.121, 7.61], [6.971, 8.362, 11.073], [5.319, 5.789, 9.834], [4.181, 9.401, 11.678], [2.183, 6.984, 5.818], [3.866, 6.94, 7.859], [1.857, 2.274, 9.512], [7.961, 9.22, 12.036], [4.249, 2.664, 10.725], [9.058, 6.115, 8.528], [1.27, 9.157, 10.68], [5.565, 9.463, 7.451], [1.804, 0.98, 8.575], [10.378, 5.617, 10.514], [3.583, 2.873, 5.796], [0.832, 9.074, 6.457], [7.392, 4.3, 10.196], [8.568, 6.41, 7.017], [0.175, 8.079, 10.091], [7.041, 9.083, 8.013], [3.903, 4.361, 8.092], [9.582, 7.15, 12.784], [1.005, 6.893, 8.13], [4.42, 4.039, 6.578], [9.868, 6.897, 6.128], [4.159, 9.914, 13.2], [5.403, 1.514, 10.858], [9.535, 0.22, 5.449], [8.294, 2.97, 8.078], [2.301, 1.341, 11.948], [2.753, 8.715, 11.246], [8.001, 0.454, 5.982], [0.483, 0.132, 6.184], [3.167, 1.306, 6.004], [6.786, 10.088, 5.244], [8.024, 4.979, 6.394], [2.524, 5.358, 11.624], [6.23, 5.029, 12.388], [5.049, 5.044, 13.492], [7.524, 7.674, 7.259], [7.779, 2.079, 5.803], [0.487, 0.898, 7.63], [7.084, 9.0, 9.594], [7.891, 2.737, 13.063], [7.997, 10.326, 7.511], [5.934, 3.531, 6.785], [3.774, 6.914, 6.214], [7.866, 2.868, 9.642], [2.632, 2.517, 10.898], [1.694, 10.174, 9.508], [7.532, 3.424, 6.727], [3.774, 5.336, 12.588], [3.947, 5.738, 8.966], [5.308, 9.598, 5.854], [4.627, 8.132, 5.503], [0.841, 7.464, 6.606], [4.285, 0.281, 5.437], [9.164, 2.475, 10.546], [4.632, 0.103, 10.646], [5.422, 8.344, 11.558], [1.442, 1.532, 13.332], [4.343, 5.45, 5.75], [10.397, 6.673, 9.3], [6.539, 5.479, 10.852], [6.613, 1.822, 9.818], [1.425, 6.217, 12.424], [1.971, 3.855, 11.477], [2.802, 5.872, 10.102], [9.777, 4.546, 12.744], [1.712, 0.873, 5.372], [10.364, 5.909, 12.122], [7.439, 6.818, 10.964], [3.699, 3.324, 21.63], [9.018, 6.976, 19.531], [2.516, 1.498, 20.065], [8.899, 8.57, 23.585], [6.461, 8.429, 17.607], [10.196, 3.319, 23.213], [2.285, 8.571, 22.112], [4.948, 3.319, 23.214], [6.42, 10.319, 21.822], [6.365, 1.798, 17.978], [2.595, 5.097, 16.125], [8.948, 6.818, 21.627], [8.71, 10.319, 19.354], [8.899, 1.572, 23.584], [10.196, 6.818, 23.212], [10.197, 10.318, 23.214], [7.533, 1.569, 22.109], [3.822, 6.94, 15.953], [5.619, 3.28, 19.129], [3.713, 3.058, 19.558], [2.842, 3.36, 17.876], [8.948, 10.318, 21.627], [3.65, 8.572, 23.588], [3.991, 6.875, 19.485], [0.385, 8.16, 16.652], [3.65, 5.076, 23.589], [2.284, 5.072, 22.113], [1.667, 5.085, 17.939], [8.124, 5.034, 19.954], [0.84, 5.069, 23.635], [3.65, 1.572, 23.587], [8.9, 5.071, 23.586], [1.171, 6.821, 21.824], [4.609, 1.114, 18.702], [8.95, 3.32, 21.626], [6.093, 8.568, 23.633], [0.357, 6.558, 18.791], [6.421, 3.319, 21.824], [10.392, 1.78, 12.977], [4.947, 10.318, 23.214], [6.475, 5.063, 18.515], [7.756, 8.581, 19.975], [6.092, 1.569, 23.636], [7.783, 3.338, 17.892], [1.17, 3.32, 21.826], [1.171, 10.321, 21.825], [7.534, 5.069, 22.109], [4.885, 8.703, 19.201], [2.283, 1.571, 22.113], [2.959, 2.73, 15.87], [0.079, 4.01, 18.452], [7.533, 8.57, 22.11], [3.464, 10.205, 19.488], [5.107, 6.115, 14.669], [5.073, 8.506, 16.346], [3.699, 10.32, 21.629], [4.947, 6.818, 23.213], [6.42, 6.819, 21.822], [3.699, 6.822, 21.629], [1.21, 1.943, 16.552], [7.728, 1.579, 19.92], [0.842, 8.57, 23.637], [10.219, 1.365, 19.159], [10.143, 8.823, 19.271], [9.111, 3.219, 19.398], [2.689, 5.052, 19.8], [5.323, 2.803, 16.439], [0.842, 1.569, 23.637], [6.513, 1.814, 14.649], [6.092, 5.068, 23.635], [2.376, 8.424, 19.98], [2.592, 7.143, 17.839], [1.57, 0.154, 14.157], [7.089, 10.392, 18.063], [9.568, 9.545, 14.35], [5.64, 2.727, 15.106], [2.804, 8.384, 15.091], [4.922, 3.562, 14.251], [5.415, 5.591, 20.041], [9.535, 8.894, 12.743], [7.978, 8.524, 16.341], [6.829, 1.966, 13.29], [3.702, 0.859, 15.626], [1.83, 10.048, 18.123], [9.381, 2.939, 12.224], [5.025, 6.262, 17.675], [9.651, 10.53, 17.145], [0.638, 0.855, 17.703], [3.14, 10.018, 14.622], [6.0, 1.462, 12.359], [1.111, 8.216, 18.324], [2.067, 2.786, 14.143], [7.634, 6.713, 18.123], [0.341, 9.706, 11.902], [9.552, 9.095, 16.019]]}, "run_times": ["melt and quench of 2 cells with the learned potential PET-MAD, 64 runs (167 atoms): 2,628 to 5,734 s each on 4 vCPUs (AMD EPYC, Intel Xeon).", "r²SCAN relaxation, 127 runs (167 atoms): 89 to 947 s each on 16 vCPUs (AMD EPYC, Intel Xeon).", "HSE06 single point, 4 runs (167 atoms): 550 to 1,149 s each on 16 vCPUs (AMD EPYC, Intel Xeon)."]}